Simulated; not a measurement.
{"formula": "Y3Rh5Si2", "space_group": "P4/mbm", "property": "electric field gradients and quadrupole couplings", "method": {"name": "r²SCAN", "program": "dft", "known_error": "In our tests on 74 crystals, 83 quadrupole couplings of various elements lay typically 10% from the measured ones, and within 25% four times in five, though small ones can be far off."}, "notes": ["The gradients are for atoms at rest. Vzz is the tensor's principal value of largest size. A site's number counts its element's sites in the structure's order."], "caution": "Some of these results are doubtful; see the notes after them.", "values": {"sites": {"Y1": {"Vzz_1e21_V_per_m2": 1.3, "asymmetry": 0.0}, "Y2": {"Vzz_1e21_V_per_m2": -3.44, "asymmetry": 0.83}, "Rh1": {"Vzz_1e21_V_per_m2": 4.52, "asymmetry": 0.83, "Vzz_axis": "along c"}, "Rh2": {"Vzz_1e21_V_per_m2": 3.68, "asymmetry": 0.97, "Vzz_axis": "along c"}, "Si": {"Vzz_1e21_V_per_m2": -1.38, "asymmetry": 0.68}}}, "structure": {"cell": {"a": 9.966, "c": 3.508}, "sites": [["Y", "2a", 0, 0, 0], ["Y", "4g", 0.1744, 0.6744, 0], ["Rh", "2c", 0, 0.5, 0.5], ["Rh", "8j", 0.0705, 0.2242, 0.5], ["Si", "4g", 0.3783, 0.8783, 0]], "relaxed_in": "r²SCAN", "starting_structure": "a calculated one from the Alexandria database"}, "ground_state": {"method": "r²SCAN", "program": "dft", "energy_above_hull_meV_per_atom": 17, "magnetic_order": "none"}, "notes_on_the_results": {"notes": ["At Rh1, a coarser mesh of k-points changes the gradient by 7%.", "At Rh2, a coarser mesh of k-points changes the gradient by 6%.", "By Löwdin's projections, Rh1's d orbitals hold 8.41 electrons, and dxy + dx²−y² − (dxz + dyz)/2 − dz² is −0.01, with z along the axis of Vzz; Rh2's d orbitals hold 8.42 electrons, and dxy + dx²−y² − (dxz + dyz)/2 − dz² is −0.01, with z along the axis of Vzz. These counts move charge from anions to cations, so they compare only between sites with like neighbours, and to about 0.03 electron. A positive imbalance makes Vzz more positive, but uneven p orbitals, which aren't counted, often outweigh it.", "At Y1, Y2 and Si, a coarser mesh of k-points may change the gradient by up to a quarter, or by 0.04 × 10²¹ V/m² where it is small.", "Where the asymmetry is near 1, Vzz's sign and axis say little."]}, "run_times": {"this_property": ["r²SCAN single point with electric field gradients, 2 runs (20 atoms): 20 s (252 k-points) and 21 s (550 k-points) on 16 vCPUs (Intel Xeon).", "r²SCAN single point (20 atoms, 252 k-points): 13 s on 16 vCPUs (AMD EPYC).", "Together these used 14 vCPU-minutes."]}}